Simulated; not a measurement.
{"material": "amorphous Ta₂O₅ on monolayer WSe₂", "family": "amorphous insulators on monolayer channels", "design": {"channel": "WSe2", "host": "Ta", "guest": null, "share": 0.2, "nitrogen": 0}, "what": "one periodic stack of amorphous Ta₂O₅ and monolayer WSe₂, with two interfaces", "formula": "Ta34W12H8O89Se24", "method": "A stack is periodic, with one perfect trigonal prismatic sheet of 12 formula units between the two faces of a film of the insulator. The film was melted and quenched alone by the learned potential PET-MAD, with every mass set to 25 u, and four hydrogens on each face, which extra anions balance (two H₂O in an oxide). Restraints kept it within 21 Å, the anions apart, and each hydrogen on an anion near its face. That potential, with D3's dispersion, laid the sheet on the film and set the stack's height. Then r²SCAN+rVV10 relaxed its atoms for up to about eight steps at Γ, and r²SCAN at one other k-point lined up the sheet and the film's middle by the potentials at their atoms. The insulator's edges are medians over 6 cells of the glass alone, which PET-MAD quenched and r²SCAN relaxed. They are from PBE0 with 1/ε∞ of exact exchange, in one snapshot of PET-MAD's zero-point and 300 K vibrations. The sheet is cut from the 2H crystal, as r²SCAN+rVV10 relaxes that. Its edges are the free sheet's in HSE06, each moved as spin–orbit coupling moves r²SCAN's. The code is our DFT code, but for the crystal, the spin–orbit shifts and the glass's ε∞, which are VASP's.", "check_against_measurements": {"summary": "This method failed its check, against 20 barriers for holes by photoemission on MoS₂ and WS₂ of one or more layers. A change of insulator was 1.31 eV off (root mean square), where 0.5 was allowed and predicting no change gives 1.28. The values were 1.0 eV off, and the worst, one each of TiO₂ and ZnO, 2.5 eV. Three changes of channel on silica were 0.95 eV off, against 0.57. Six conduction edges by internal photoemission were from 0.4 eV too low to 1.4 eV too high. These figures are from before hydrogen was tethered to the anions in the melt. The channel's gap, which the barrier for electrons subtracts, is unchecked, as are the density, the permittivity and the bonds.", "properties": {}}, "caveats": ["The barriers rest on the dipoles of the film's faces, which the potential and the assumed amount of hydrogen set, and the standard errors leave that out. The potential feels no long-range field, and nothing keeps a film unpolarised. So a stack's barriers are for the film's middle, between faces whose own can differ by 2 eV. An insulator that is grown on a sheet may meet it quite differently, and its screening of the sheet's gap isn't included.", "A stack has a gap if r²SCAN gives it over 0.3 eV at its one k-point. The others are averaged in, and the mean is unsound if they are the majority.", "By our own rule, a cell is partly crystallised if its cations' strongest Bragg peak is over half a perfect crystal's. Glassy ones have 0.15 to 0.4 of it, and some lie between.", "The hybrid's gaps of these glasses can miss those of real films by about 2 eV either way. Silica's is 9.9 eV against a measured 8.9 (Afanas'ev and Stesmans, 2000).", "The quick quench leaves defects in some films, such as molecules of water, or silicon with under four anions."], "this_stack": {"electron_barrier_ev": 0.112, "hole_barrier_ev": 3.805, "r2scan_gap_at_one_k_point_ev": 1.603}, "mean_of_all_stacks": {"electron_barrier_ev": 0.277, "hole_barrier_ev": 3.639, "percent_with_a_gap": 100.0}, "partly_crystallised": false, "strongest_bragg_peak_of_the_cations": 0.27, "closest_pair_across_without_hydrogen": {"atoms": "Se–O", "angstrom": 2.89}, "hydrogens_on_no_anion": 0, "quench_ps": 13.8, "structure_from_learned_potential": {"lattice_angstrom": [[11.424, 0.0, 0.0], [-5.712, 9.894, 0.0], [0.0, 0.0, 25.438]], "sites_fractional": [["W", 0.1358, 0.6648, 0.0608], ["Se", 0.8029, 0.3321, 0.9956], ["Se", 0.8031, 0.3309, 0.1267], ["W", 0.3026, 0.9987, 0.0613], ["Se", 0.9678, 0.6633, 0.9964], ["Se", 0.9701, 0.6653, 0.1267], ["W", 0.1368, 0.1651, 0.0612], ["Se", 0.8023, 0.8303, 0.9961], ["Se", 0.8049, 0.8322, 0.1263], ["W", 0.3026, 0.4982, 0.0613], ["Se", 0.9699, 0.1646, 0.9958], ["Se", 0.9695, 0.1649, 0.1264], ["W", 0.4692, 0.8321, 0.0614], ["Se", 0.1367, 0.4986, 0.9955], ["Se", 0.1355, 0.4984, 0.1261], ["W", 0.4692, 0.3318, 0.062], ["Se", 0.1366, 0.9982, 0.9955], ["Se", 0.136, 0.9984, 0.1266], ["W", 0.6368, 0.665, 0.0619], ["Se", 0.3038, 0.3321, 0.9961], ["Se", 0.3022, 0.3321, 0.1271], ["W", 0.8037, 0.9979, 0.0612], ["Se", 0.4704, 0.6652, 0.9963], ["Se", 0.4693, 0.6657, 0.1267], ["W", 0.6362, 0.1663, 0.0609], ["Se", 0.3035, 0.8322, 0.9959], ["Se", 0.3016, 0.8313, 0.1259], ["W", 0.8024, 0.4975, 0.0618], ["Se", 0.4687, 0.1661, 0.9964], ["Se", 0.4697, 0.1647, 0.1269], ["W", 0.9701, 0.8316, 0.061], ["Se", 0.6361, 0.4981, 0.9966], ["Se", 0.6365, 0.4984, 0.1274], ["W", 0.9695, 0.3317, 0.0609], ["Se", 0.6365, 0.9983, 0.996], ["Se", 0.6368, 1.0, 0.1256], ["Ta", 0.3849, 0.7673, 0.4993], ["O", 0.0338, 0.3817, 0.6433], ["O", 0.2514, 0.3813, 0.6206], ["O", 0.7144, 0.9772, 0.8146], ["Ta", 0.3074, 0.2513, 0.6495], ["O", 0.2261, 0.3891, 0.8202], ["Ta", 0.9912, 0.6192, 0.8426], ["O", 0.913, 0.7082, 0.3148], ["O", 0.0717, 0.7424, 0.4048], ["Ta", 0.0021, 0.698, 0.7213], ["O", 0.1842, 0.9396, 0.2773], ["O", 0.7658, 0.2038, 0.6948], ["O", 0.5278, 0.9179, 0.7324], ["O", 0.4909, 0.1016, 0.2981], ["O", 0.9645, 0.6987, 0.5124], ["O", 0.1058, 0.1342, 0.6715], ["O", 0.8325, 0.6892, 0.698], ["O", 0.0501, 0.9708, 0.4922], ["O", 0.452, 0.8577, 0.3387], ["O", 0.5477, 0.1254, 0.4021], ["Ta", 0.4677, 0.4255, 0.3334], ["Ta", 0.9134, 0.2993, 0.4472], ["O", 0.3129, 0.6157, 0.7281], ["O", 0.3289, 0.0292, 0.8497], ["O", 0.9937, 0.1475, 0.8252], ["O", 0.4461, 0.5305, 0.3832], ["O", 0.8454, 0.9788, 0.4364], ["O", 0.7244, 0.3391, 0.3073], ["O", 0.258, 0.553, 0.5147], ["Ta", 0.0444, 0.0707, 0.436], ["Ta", 0.857, 0.3537, 0.6525], ["Ta", 0.6565, 0.1091, 0.5493], ["O", 0.441, 0.4584, 0.5437], ["O", 0.2305, 0.1651, 0.4203], ["O", 0.0242, 0.964, 0.3729], ["O", 0.5795, 0.1404, 0.8877], ["O", 0.5083, 0.7249, 0.4561], ["O", 0.7744, 0.1596, 0.493], ["O", 0.3498, 0.3757, 0.2769], ["O", 0.4628, 0.2669, 0.4734], ["O", 0.1891, 0.7513, 0.3198], ["O", 0.1712, 0.921, 0.5832], ["O", 0.2857, 0.9805, 0.3667], ["Ta", 0.6981, 0.5644, 0.8163], ["O", 0.3048, 0.3762, 0.7146], ["O", 0.9798, 0.5485, 0.6874], ["O", 0.3204, 0.2074, 0.58], ["O", 0.288, 0.9905, 0.4728], ["O", 0.7968, 0.2709, 0.5884], ["O", 0.8687, 0.4215, 0.4852], ["Ta", 0.9603, 0.9729, 0.6914], ["O", 0.2154, 0.7844, 0.697], ["O", 0.0639, 0.8711, 0.6788], ["O", 0.6779, 0.4712, 0.5296], ["Ta", 0.1366, 0.6159, 0.38], ["O", 0.8351, 0.0158, 0.7277], ["O", 0.8345, 0.2367, 0.7941], ["O", 0.0992, 0.7361, 0.7874], ["O", 0.5715, 0.1383, 0.7742], ["Ta", 0.8109, 0.519, 0.336], ["Ta", 0.5805, 0.8818, 0.2696], ["O", 0.8498, 0.9053, 0.6306], ["O", 0.769, 0.6832, 0.4468], ["O", 0.2278, 0.5013, 0.2466], ["O", 0.77, 0.4878, 0.4058], ["O", 0.0323, 0.2273, 0.4538], ["Ta", 0.5048, 0.1869, 0.8299], ["Ta", 0.6673, 0.5397, 0.6723], ["O", 0.5149, 0.5303, 0.8338], ["Ta", 0.7006, 0.0751, 0.7554], ["O", 0.976, 0.5172, 0.3372], ["Ta", 0.6767, 0.8204, 0.5974], ["O", 0.4907, 0.3794, 0.6497], ["Ta", 0.3784, 0.4077, 0.7881], ["O", 0.8327, 0.6025, 0.8735], ["O", 0.6991, 0.0534, 0.3023], ["O", 0.0668, 0.4696, 0.4269], ["O", 0.5937, 0.5054, 0.7442], ["O", 0.8202, 0.2399, 0.3854], ["O", 0.3264, 0.102, 0.6789], ["O", 0.0148, 0.4668, 0.8477], ["O", 0.7197, 0.8234, 0.5257], ["O", 0.4284, 0.8811, 0.238], ["Ta", 0.1367, 0.8654, 0.5134], ["O", 0.861, 0.5748, 0.7783], ["Ta", 0.3453, 0.5383, 0.5705], ["O", 0.1217, 0.7458, 0.8895], ["Ta", 0.3387, 0.9243, 0.2951], ["Ta", 0.4934, 0.3185, 0.5407], ["O", 0.6778, 0.9923, 0.5943], ["O", 0.7566, 0.7527, 0.8119], ["O", 0.2849, 0.6122, 0.6324], ["O", 0.5496, 0.7724, 0.6577], ["Ta", 0.2, 0.4596, 0.6829], ["O", 0.9877, 0.9329, 0.7637], ["Ta", 0.6531, 0.1692, 0.3398], ["O", 0.2277, 0.7643, 0.5227], ["Ta", 0.2529, 0.9304, 0.6497], ["Ta", 0.4468, 0.7063, 0.3786], ["O", 0.4003, 0.9078, 0.633], ["Ta", 0.3758, 0.1215, 0.4171], ["Ta", 0.4062, 0.7815, 0.6872], ["O", 0.6254, 0.3738, 0.8378], ["O", 0.3136, 0.7336, 0.4257], ["O", 0.6439, 0.8006, 0.3775], ["O", 0.4518, 0.2749, 0.3643], ["Ta", 0.0779, 0.8481, 0.3423], ["O", 0.2676, 0.584, 0.3465], ["Ta", 0.709, 0.8046, 0.4486], ["O", 0.9255, 0.9301, 0.8813], ["O", 0.6471, 0.5264, 0.3106], ["O", 0.6801, 0.8713, 0.2193], ["O", 0.6513, 0.6402, 0.6171], ["Ta", 0.8669, 0.948, 0.813], ["O", 0.3771, 0.2497, 0.8005], ["O", 0.7436, 0.438, 0.6502], ["O", 0.4765, 0.7268, 0.5601], ["O", 0.5464, 0.1894, 0.5625], ["O", 0.5136, 0.6919, 0.2948], ["O", 0.0703, 0.377, 0.7406], ["O", 0.5095, 0.9506, 0.5102], ["Ta", 0.0203, 0.3203, 0.8088], ["Ta", 0.815, 0.552, 0.4805], ["H", 0.3025, 0.4209, 0.2603], ["H", 0.2808, 0.5799, 0.2253], ["H", 0.2356, 0.537, 0.2825], ["H", 0.5889, 0.675, 0.2924], ["H", 0.5385, 0.0513, 0.9027], ["H", 0.2508, 0.0209, 0.8317], ["H", 0.9892, 0.012, 0.899], ["H", 0.1972, 0.8336, 0.8795]]}, "structure_after_r2scan": {"lattice_angstrom": [[11.424, 0.0, 0.0], [-5.712, 9.894, 0.0], [0.0, 0.0, 25.438]], "sites_fractional": [["W", 0.1128, 0.6566, 0.0594], ["Se", 0.7794, 0.3237, 0.9936], ["Se", 0.7795, 0.3229, 0.1252], ["W", 0.2794, 0.9899, 0.06], ["Se", 0.9455, 0.6551, 0.9941], ["Se", 0.9462, 0.6567, 0.1252], ["W", 0.1129, 0.1568, 0.0596], ["Se", 0.7784, 0.8216, 0.9936], ["Se", 0.7813, 0.8228, 0.1247], ["W", 0.2792, 0.4899, 0.0599], ["Se", 0.9462, 0.1562, 0.9936], ["Se", 0.9455, 0.1559, 0.1252], ["W", 0.4459, 0.8234, 0.0602], ["Se", 0.1131, 0.4899, 0.9937], ["Se", 0.1114, 0.4895, 0.125], ["W", 0.4457, 0.3236, 0.0602], ["Se", 0.1138, 0.9903, 0.9939], ["Se", 0.1119, 0.9893, 0.1252], ["W", 0.6131, 0.6564, 0.0599], ["Se", 0.2797, 0.3239, 0.9941], ["Se", 0.2786, 0.323, 0.1257], ["W", 0.7798, 0.989, 0.0594], ["Se", 0.4461, 0.6567, 0.9944], ["Se", 0.4463, 0.6568, 0.1258], ["W", 0.6127, 0.1573, 0.0594], ["Se", 0.2809, 0.824, 0.9944], ["Se", 0.2784, 0.8226, 0.1256], ["W", 0.7791, 0.4894, 0.0597], ["Se", 0.4448, 0.1573, 0.9946], ["Se", 0.4462, 0.1565, 0.1257], ["W", 0.9461, 0.8227, 0.0589], ["Se", 0.6123, 0.4895, 0.9941], ["Se", 0.613, 0.49, 0.1257], ["W", 0.9457, 0.3228, 0.0593], ["Se", 0.6122, 0.989, 0.9943], ["Se", 0.6139, 0.9915, 0.1248], ["Ta", 0.3911, 0.7691, 0.5002], ["O", 0.0406, 0.3866, 0.6403], ["O", 0.2532, 0.3794, 0.6183], ["O", 0.7216, 0.9798, 0.8149], ["Ta", 0.3106, 0.2496, 0.6477], ["O", 0.2322, 0.3952, 0.8165], ["Ta", 0.9936, 0.6198, 0.842], ["O", 0.9229, 0.7169, 0.3197], ["O", 0.0869, 0.7548, 0.4091], ["Ta", 0.0107, 0.7002, 0.7204], ["O", 0.1933, 0.9452, 0.2791], ["O", 0.7751, 0.1966, 0.6944], ["O", 0.5327, 0.9137, 0.7327], ["O", 0.5006, 0.1096, 0.3009], ["O", 0.9658, 0.6973, 0.5137], ["O", 0.1116, 0.1335, 0.6706], ["O", 0.8381, 0.6856, 0.6946], ["O", 0.0578, 0.9727, 0.4928], ["O", 0.4598, 0.8636, 0.3408], ["O", 0.5593, 0.1315, 0.4047], ["Ta", 0.4756, 0.4308, 0.3358], ["Ta", 0.9206, 0.3038, 0.4504], ["O", 0.3164, 0.612, 0.7277], ["O", 0.3309, 0.0389, 0.8503], ["O", 0.0007, 0.1493, 0.8225], ["O", 0.4521, 0.5358, 0.3849], ["O", 0.8556, 0.9824, 0.4368], ["O", 0.7345, 0.3466, 0.3088], ["O", 0.2657, 0.5542, 0.5134], ["Ta", 0.0562, 0.0791, 0.4383], ["Ta", 0.8625, 0.3509, 0.6541], ["Ta", 0.6595, 0.1092, 0.5515], ["O", 0.445, 0.4578, 0.5417], ["O", 0.2433, 0.1728, 0.425], ["O", 0.0391, 0.9763, 0.3745], ["O", 0.5897, 0.1499, 0.8858], ["O", 0.5191, 0.7363, 0.456], ["O", 0.7762, 0.1615, 0.4945], ["O", 0.3558, 0.3765, 0.2804], ["O", 0.4776, 0.2662, 0.4781], ["O", 0.1985, 0.7599, 0.3231], ["O", 0.179, 0.9181, 0.5805], ["O", 0.2968, 0.9902, 0.3683], ["Ta", 0.7041, 0.5709, 0.8165], ["O", 0.3102, 0.3738, 0.7111], ["O", 0.9848, 0.5477, 0.6881], ["O", 0.3155, 0.2039, 0.5778], ["O", 0.2968, 0.9918, 0.4733], ["O", 0.7999, 0.2721, 0.5897], ["O", 0.8733, 0.4235, 0.4886], ["Ta", 0.9664, 0.9716, 0.6912], ["O", 0.2215, 0.7839, 0.6954], ["O", 0.0715, 0.8711, 0.6764], ["O", 0.6845, 0.4719, 0.5353], ["Ta", 0.1431, 0.6213, 0.3816], ["O", 0.8451, 0.0148, 0.7296], ["O", 0.8397, 0.2385, 0.7935], ["O", 0.1058, 0.729, 0.7861], ["O", 0.5729, 0.1329, 0.7739], ["Ta", 0.8183, 0.526, 0.338], ["Ta", 0.5935, 0.8888, 0.2718], ["O", 0.8532, 0.9024, 0.6313], ["O", 0.7693, 0.6804, 0.4486], ["O", 0.2382, 0.501, 0.2455], ["O", 0.7778, 0.4898, 0.4078], ["O", 0.0396, 0.2321, 0.4583], ["Ta", 0.5096, 0.1891, 0.8295], ["Ta", 0.6703, 0.5379, 0.6722], ["O", 0.5199, 0.5299, 0.8339], ["Ta", 0.7048, 0.0766, 0.7572], ["O", 0.9845, 0.5243, 0.339], ["Ta", 0.681, 0.8187, 0.5975], ["O", 0.4968, 0.3767, 0.641], ["Ta", 0.3871, 0.4133, 0.7857], ["O", 0.8306, 0.6043, 0.8723], ["O", 0.7087, 0.06, 0.3063], ["O", 0.0721, 0.476, 0.4295], ["O", 0.5879, 0.5081, 0.741], ["O", 0.831, 0.2477, 0.3881], ["O", 0.3338, 0.103, 0.6761], ["O", 0.0187, 0.4685, 0.8461], ["O", 0.7262, 0.8265, 0.5258], ["O", 0.4412, 0.8907, 0.2406], ["Ta", 0.1417, 0.8624, 0.5104], ["O", 0.866, 0.5836, 0.7777], ["Ta", 0.3513, 0.5377, 0.5693], ["O", 0.1191, 0.7503, 0.8879], ["Ta", 0.35, 0.9321, 0.2963], ["Ta", 0.499, 0.3182, 0.546], ["O", 0.6825, 0.992, 0.5953], ["O", 0.7552, 0.7552, 0.8063], ["O", 0.2926, 0.6114, 0.6316], ["O", 0.5542, 0.771, 0.6574], ["Ta", 0.2039, 0.4579, 0.6814], ["O", 0.9925, 0.9226, 0.7618], ["Ta", 0.6641, 0.1773, 0.3419], ["O", 0.2295, 0.7593, 0.5217], ["Ta", 0.2592, 0.9301, 0.6472], ["Ta", 0.4535, 0.7113, 0.3792], ["O", 0.4065, 0.9054, 0.6326], ["Ta", 0.3889, 0.1286, 0.4198], ["Ta", 0.4107, 0.7802, 0.6875], ["O", 0.6315, 0.3754, 0.8301], ["O", 0.3217, 0.7373, 0.4266], ["O", 0.6524, 0.8045, 0.3771], ["O", 0.4635, 0.2832, 0.3682], ["Ta", 0.0908, 0.8583, 0.3443], ["O", 0.2734, 0.5891, 0.3477], ["Ta", 0.718, 0.8089, 0.4484], ["O", 0.9324, 0.9256, 0.8772], ["O", 0.655, 0.5334, 0.3129], ["O", 0.6977, 0.8871, 0.2227], ["O", 0.6545, 0.6388, 0.6164], ["Ta", 0.8745, 0.95, 0.8105], ["O", 0.381, 0.2542, 0.7986], ["O", 0.7427, 0.4275, 0.6573], ["O", 0.4825, 0.7276, 0.5599], ["O", 0.5474, 0.1858, 0.5682], ["O", 0.5196, 0.6957, 0.2952], ["O", 0.0708, 0.3723, 0.7382], ["O", 0.5117, 0.9525, 0.5124], ["Ta", 0.028, 0.323, 0.8078], ["Ta", 0.8155, 0.5505, 0.4835], ["H", 0.3069, 0.4196, 0.2626], ["H", 0.2974, 0.5734, 0.2222], ["H", 0.2446, 0.5437, 0.2796], ["H", 0.5928, 0.6755, 0.2918], ["H", 0.5606, 0.0745, 0.9096], ["H", 0.2534, 0.045, 0.8392], ["H", 0.9923, 0.9958, 0.901], ["H", 0.1955, 0.8393, 0.88]]}, "definitions": "The barrier for holes is the channel's valence edge less the insulator's, and that for electrons is the insulator's conduction edge less the channel's. By our own rule, the glass's valence edge passes over one filled level for every 20 anions, which in oxides usually puts it 0.2 to 0.7 eV under the highest, and with nitrogen can put it further. Its conduction edge passes over up to as many empty levels that are spread over fewer than ten atoms.", "run_times": ["r²SCAN and HSE06 on the channel in our DFT code, 2 runs (3 to 12 atoms): 24 to 45 s each on 16 vCPUs (AMD EPYC, Intel Xeon).", "melt, quench and vibrations of the glass with PET-MAD, 6 runs (98 atoms): 900 to 1,981 s each on 4 vCPUs (AMD EPYC, Intel Xeon).", "r²SCAN relaxation of the glass in our DFT code, 6 runs (98 atoms): 135 to 507 s each on 16 vCPUs (AMD EPYC, Intel Xeon).", "levels of the glass in our DFT code, once with HSE06 and twice with dielectric-dependent PBE0, 6 runs (98 atoms): 205 to 414 s each on 16 vCPUs (AMD EPYC).", "melt and quench of the film with PET-MAD, 16 runs (131 atoms): 1,099 to 2,170 s each on 4 vCPUs (AMD EPYC, Intel Xeon).", "relaxation of the sheet on the film with PET-MAD and D3, 16 runs (167 atoms): 365 to 688 s each on 4 vCPUs (AMD EPYC).", "r²SCAN+rVV10 relaxation of the stack in our DFT code, 16 runs (167 atoms): 73 to 326 s each on 16 vCPUs (AMD EPYC, Intel Xeon)."]}